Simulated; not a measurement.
{"material": "amorphous SiO₂/largely crystalline HfO₂ with an oxide layer of 75% Al and 25% Ce", "family": "dipole layers between amorphous silica and largely crystalline hafnia", "design": {"dopant": "Al", "codopant": "Ce", "share": 25}, "added_cations_1e14_per_cm2": {"Al": 5.44, "Ce": 1.81}, "method": "Learned potentials made this structure. NEP89 quenched the two films, and PET-MAD relaxed them, and then, with every mass set to 25 u, melted the middle of the stack at 5000 K, held it at 3200 K for 4.5 ps, cooled it to 1400 K in 9 ps and then to 100 K, and relaxed it. r²SCAN at 500 eV (PAW, Γ point, dipole correction) then relaxed it for up to 12 steps, towards 0.12 eV/Å. Atoms tagged 0 stayed where the potentials put them, and those tagged 2 moved as one body. The undoped stacks' and crystalline oxides' values were calculated beforehand in the DFT code, with the same PAW files. A threshold shift is the vacuum step of a blank, which is the same stack with a layer of HfO₂, less this stack's.", "check_against_measurements": "This method missed its check: for six elements, differences between mean shifts were 0.32 V off, where 0.25 was allowed and predicting no change gives 0.44. That supports a large change's direction, and not its size. The other quantities are unchecked. Measured with Al alone, in other stacks: +40 mV for each 10¹⁴/cm² (Suarez-Segovia et al., IEEE Electron Device Letters), and +0.12 V for 0.56 nm of its oxide (Zheng et al., IEEE Transactions on Electron Devices, 2022). No measured shift was compared for Ce.", "limits": "There is no silicon channel, gate metal or fixed charge, and the layer was put at the interface by hand. The potentials have no explicit long-range electrostatics. PET-MAD's energies favour large dipoles more than r²SCAN's do, so it probably exaggerates differences between layers. The slab's free faces can set its gap. The melt's height is fixed by an assumed volume for each oxide, which the added thickness mostly repeats.", "note": "This is one small glass. Its step scatters from glass to glass by 0.6 to 1.2 V, depending on the layer, so only the mean of many is a prediction. A state's shares are as the DFT code divides it among the atoms, and another division would give other shares.", "zero_of_the_shifts": "The blank only adds HfO₂ to HfO₂, which should shift nothing, yet its vacuum step lies 0.26 ± 0.05 V from that of the stack with no layer, for an unknown cause. So the zero of these shifts is unsure by about that much, and those from the blank were mostly more negative than the measured ones. This layer's mean shift is negative from the blank and positive from the stack with no layer, so the calculation doesn't show which way it moves a threshold.", "threshold_shift_of_all_cells_V": {"mean": -0.021, "standard_error": 0.073, "cells": 122, "mean_from_the_stack_with_no_layer": 0.248}, "left_out_of_the_mean_because": "the gap was under 0.2 eV", "r2SCAN": {"vacuum_step_hafnia_less_silica_eV": -0.665, "slab_gap_eV": 0.071, "highest_filled_state_shares": {"Si": 0.0, "O": 0.96, "Hf": 0.04, "Al": 0.0, "Ce": 0.0}, "lowest_empty_state_shares": {"Si": 0.0, "O": 0.03, "Hf": 0.0, "Al": 0.0, "Ce": 0.97}, "threshold_shift_V": -0.739, "largest_force_left_eV_per_angstrom": 2.101, "dopants": {"Al": {"effective_coordination_number": 4.08, "oxygen_bond_angstrom": 1.788, "share_of_its_oxygens_on_Si": 0.48, "share_of_its_oxygens_on_Hf": 0.52}, "Ce": {"effective_coordination_number": 3.77, "oxygen_bond_angstrom": 2.136, "share_of_its_oxygens_on_Si": 0.43, "share_of_its_oxygens_on_Hf": 0.43}}, "Si_O_Si_bridges": 40, "oxygens_on_one_Si": 16, "O_O_bonds": 0}, "structure_from_the_learned_potentials": {"cell_angstrom": [10.5, 10.5, 29.0], "elements": "Si O Si O O Si Si O Si O O O O Si O Si O O O O Si O Si O O Si Si Si O O O O Si O O Si O O O Si O O O Si O Si O O O O O O O Si Si O O O O O O O Si Si Si O Si O O Si O O O Hf O O O Hf Hf O Hf O O O O O O O O O O Hf O O O Hf O O O Hf O O O O O Hf O O O Hf O Hf O Hf Hf O Hf O O O O O Hf Hf O Hf Hf O O O Hf O Hf Hf O O Hf O O O Hf O Hf Hf O O Al O Al O O O Al O O O Al O O O O Ce Al Al Ce", "tags": "000011000110111111111010000111101010110101001101010011001110000000001100122111212212122122211111112122112221221221221211122211112212211221222111111111111111111111111", "positions_angstrom": [[4.75, 7.036, 8.766], [2.42, 5.132, 6.02], [0.911, 1.338, 6.285], [9.968, 1.146, 5.516], [8.009, 9.092, 10.771], [7.391, 5.729, 9.378], [4.015, 5.354, 6.398], [6.361, 6.863, 8.976], [9.177, 10.267, 5.949], [10.145, 8.226, 9.778], [4.603, 2.283, 14.587], [8.077, 5.046, 8.119], [10.064, 2.374, 12.859], [4.33, 0.587, 11.308], [6.58, 4.515, 10.025], [9.056, 7.814, 10.901], [2.927, 4.347, 10.423], [9.677, 7.616, 12.359], [4.657, 0.796, 9.718], [2.108, 8.713, 9.65], [1.579, 4.59, 9.619], [4.184, 5.686, 8.007], [3.042, 8.235, 10.919], [8.884, 2.545, 8.231], [4.571, 6.675, 5.61], [6.017, 2.934, 6.373], [1.333, 4.062, 6.614], [8.165, 0.19, 10.689], [0.066, 4.984, 12.942], [6.262, 5.486, 12.416], [3.423, 9.727, 11.469], [9.097, 10.41, 7.589], [9.933, 3.889, 11.976], [2.568, 8.235, 5.629], [3.193, 1.742, 11.627], [8.727, 3.839, 7.257], [8.965, 0.454, 14.599], [7.162, 1.014, 9.754], [7.56, 3.459, 6.168], [7.884, 10.056, 15.457], [10.188, 4.301, 6.62], [8.304, 3.814, 11.804], [1.618, 2.688, 5.779], [0.97, 7.788, 8.982], [1.246, 6.182, 9.281], [8.704, 1.582, 13.48], [4.386, 8.223, 7.706], [8.216, 0.77, 12.172], [6.209, 0.022, 7.625], [9.674, 0.66, 10.038], [0.701, 8.116, 7.447], [10.209, 9.089, 5.428], [0.305, 3.869, 10.542], [3.745, 3.634, 14.576], [6.171, 10.5, 5.995], [0.667, 1.459, 7.885], [8.429, 6.405, 10.409], [3.287, 4.161, 13.139], [4.224, 7.378, 10.242], [5.818, 1.536, 5.533], [7.659, 10.104, 5.419], [1.819, 3.884, 8.135], [4.148, 8.184, 6.083], [5.887, 1.155, 8.734], [1.2, 8.951, 6.143], [4.926, 4.071, 5.98], [9.696, 1.158, 8.475], [5.078, 9.391, 5.493], [6.28, 10.331, 14.9], [6.694, 4.186, 11.592], [1.77, 10.483, 6.155], [5.759, 2.565, 7.943], [2.702, 6.072, 17.861], [4.486, 2.716, 23.157], [0.485, 9.72, 21.569], [7.285, 4.464, 19.888], [5.19, 7.349, 14.485], [4.148, 9.955, 19.639], [7.152, 7.966, 22.054], [9.542, 3.034, 15.891], [4.488, 6.215, 23.156], [3.342, 0.967, 23.579], [6.644, 2.713, 17.391], [5.784, 7.965, 23.526], [9.682, 9.658, 19.089], [0.488, 6.218, 21.568], [5.736, 9.719, 21.57], [7.978, 10.429, 16.996], [0.533, 4.466, 23.523], [8.262, 2.716, 21.765], [8.264, 6.217, 21.763], [0.957, 2.561, 16.251], [4.436, 7.874, 19.658], [2.264, 6.792, 15.439], [4.492, 3.975, 19.3], [3.78, 5.912, 19.584], [10.004, 6.508, 18.555], [1.506, 2.726, 18.067], [8.592, 4.466, 23.576], [0.95, 6.873, 17.236], [5.733, 2.718, 21.57], [3.344, 7.967, 23.578], [3.425, 9.679, 15.064], [8.088, 8.513, 15.08], [0.482, 2.715, 21.566], [9.737, 2.715, 23.153], [3.341, 4.467, 23.581], [4.787, 4.846, 15.124], [5.783, 4.465, 23.526], [9.74, 9.715, 23.157], [2.952, 10.051, 18.055], [9.737, 6.215, 23.154], [0.536, 0.967, 23.525], [8.164, 6.189, 19.162], [1.9, 4.467, 22.053], [3.014, 9.717, 21.766], [4.052, 6.409, 16.316], [5.736, 6.216, 21.569], [5.521, 3.091, 11.79], [2.041, 0.818, 20.01], [2.203, 4.574, 20.023], [8.594, 0.968, 23.581], [4.488, 9.717, 23.155], [7.15, 0.966, 22.055], [0.852, 9.751, 12.956], [1.077, 9.646, 19.216], [7.778, 9.887, 18.922], [10.202, 6.547, 15.651], [3.011, 2.717, 21.768], [3.015, 6.215, 21.766], [6.174, 2.77, 19.313], [5.784, 0.968, 23.528], [1.9, 0.966, 22.051], [8.285, 6.782, 16.015], [1.076, 8.8, 17.16], [8.262, 9.717, 21.772], [1.902, 7.966, 22.052], [7.276, 1.083, 19.878], [8.593, 7.964, 23.58], [0.535, 7.968, 23.524], [7.15, 4.466, 22.052], [7.308, 7.927, 19.935], [7.718, 3.634, 16.074], [2.828, 2.727, 19.497], [5.247, 6.1, 18.05], [1.303, 0.747, 15.903], [2.33, 9.926, 16.371], [4.529, 1.466, 19.451], [3.773, 3.47, 11.645], [5.775, 9.669, 18.562], [7.37, 2.355, 14.089], [4.841, 8.197, 16.753], [5.828, 1.322, 13.881], [7.363, 5.394, 14.896], [2.311, 7.376, 12.045], [7.457, 7.602, 17.647], [5.882, 5.84, 14.019], [2.464, 3.631, 15.537], [5.486, 0.487, 12.385], [8.123, 5.125, 17.333], [1.857, 8.04, 19.928], [0.857, 6.922, 13.551], [5.715, 7.862, 18.325], [4.981, 8.996, 15.167], [1.121, 0.571, 11.758]]}, "structure_after_r2SCAN": {"cell_angstrom": [10.5, 10.5, 29.0], "elements": "Si O Si O O Si Si O Si O O O O Si O Si O O O O Si O Si O O Si Si Si O O O O Si O O Si O O O Si O O O Si O Si O O O O O O O Si Si O O O O O O O Si Si Si O Si O O Si O O O Hf O O O Hf Hf O Hf O O O O O O O O O O Hf O O O Hf O O O Hf O O O O O Hf O O O Hf O Hf O Hf Hf O Hf O O O O O Hf Hf O Hf Hf O O O Hf O Hf Hf O O Hf O O O Hf O Hf Hf O O Al O Al O O O Al O O O Al O O O O Ce Al Al Ce", "tags": "000011000110111111111010000111101010110101001101010011001110000000001100122111212212122122211111112122112221221221221211122211112212211221222111111111111111111111111", "positions_angstrom": [[4.75, 7.036, 8.766], [2.42, 5.132, 6.02], [0.911, 1.338, 6.285], [9.968, 1.146, 5.516], [8.011, 9.232, 10.796], [7.412, 5.755, 9.377], [4.015, 5.354, 6.398], [6.361, 6.863, 8.976], [9.177, 10.267, 5.949], [10.17, 8.256, 9.788], [4.725, 2.738, 14.615], [8.077, 5.046, 8.119], [10.209, 2.542, 12.846], [4.294, 0.653, 11.316], [6.619, 4.532, 10.058], [9.024, 7.936, 10.87], [2.999, 4.393, 10.38], [9.584, 7.79, 12.364], [4.63, 0.853, 9.731], [2.163, 8.741, 9.532], [1.631, 4.625, 9.594], [4.184, 5.686, 8.007], [3.04, 8.332, 10.839], [8.884, 2.545, 8.231], [4.571, 6.675, 5.61], [6.017, 2.934, 6.373], [1.333, 4.062, 6.614], [8.197, 0.334, 10.712], [0.046, 5.162, 12.913], [6.42, 5.69, 12.369], [3.446, 9.772, 11.534], [9.097, 10.41, 7.589], [10.036, 4.007, 11.95], [2.568, 8.235, 5.629], [3.206, 1.834, 11.716], [8.727, 3.839, 7.257], [9.151, 0.845, 14.546], [7.124, 1.076, 9.781], [7.56, 3.459, 6.168], [8.016, 10.515, 15.402], [10.188, 4.301, 6.62], [8.394, 3.906, 11.781], [1.618, 2.688, 5.779], [0.97, 7.788, 8.982], [1.291, 6.204, 9.249], [8.775, 1.888, 13.38], [4.386, 8.223, 7.706], [8.175, 1.016, 12.164], [6.209, 0.022, 7.625], [9.658, 0.734, 10.042], [0.701, 8.116, 7.447], [10.209, 9.089, 5.428], [0.365, 4.012, 10.523], [3.871, 4.095, 14.533], [6.171, 10.5, 5.995], [0.667, 1.459, 7.885], [8.425, 6.502, 10.387], [3.246, 4.313, 13.102], [4.244, 7.421, 10.245], [5.818, 1.536, 5.533], [7.659, 10.104, 5.419], [1.819, 3.884, 8.135], [4.148, 8.184, 6.083], [5.887, 1.155, 8.734], [1.2, 8.951, 6.143], [4.926, 4.071, 5.98], [9.696, 1.158, 8.475], [5.078, 9.391, 5.493], [6.461, 10.868, 14.815], [6.791, 4.314, 11.636], [1.77, 10.483, 6.155], [5.759, 2.565, 7.943], [2.83, 6.742, 17.683], [4.884, 3.417, 23.075], [0.884, 10.421, 21.487], [7.598, 5.149, 19.812], [5.382, 7.845, 14.272], [4.521, 10.608, 19.59], [7.55, 8.667, 21.972], [9.809, 3.531, 15.934], [4.887, 6.916, 23.074], [3.741, 1.668, 23.497], [6.892, 3.304, 17.346], [6.183, 8.666, 23.445], [10.06, 10.742, 18.917], [0.886, 6.919, 21.487], [6.135, 10.42, 21.489], [8.217, 10.865, 16.923], [0.932, 5.167, 23.442], [8.66, 3.417, 21.684], [8.663, 6.918, 21.682], [1.204, 3.124, 16.241], [4.784, 8.477, 19.451], [2.347, 7.372, 15.248], [4.795, 4.672, 19.16], [3.982, 6.581, 19.374], [10.225, 7.304, 18.357], [1.825, 3.157, 18.01], [8.991, 5.168, 23.495], [1.153, 7.626, 17.048], [6.132, 3.419, 21.488], [3.743, 8.668, 23.496], [3.598, 10.298, 14.748], [8.137, 8.97, 15.004], [0.881, 3.416, 21.484], [10.136, 3.416, 23.072], [3.74, 5.168, 23.5], [4.856, 5.379, 14.872], [6.182, 5.166, 23.444], [10.139, 10.416, 23.075], [3.307, 10.795, 17.956], [10.136, 6.916, 23.072], [0.934, 1.668, 23.444], [8.465, 6.883, 19.135], [2.299, 5.168, 21.971], [3.413, 10.418, 21.685], [4.186, 6.977, 16.081], [6.135, 6.917, 21.487], [5.578, 3.25, 11.964], [2.44, 1.484, 19.943], [2.498, 5.231, 19.902], [8.993, 1.669, 23.499], [4.886, 10.418, 23.074], [7.549, 1.668, 21.974], [0.832, 9.5, 13.638], [1.42, 10.402, 19.169], [8.114, 10.545, 18.906], [10.326, 7.126, 15.581], [3.41, 3.418, 21.686], [3.414, 6.916, 21.685], [6.485, 3.45, 19.292], [6.183, 1.669, 23.446], [2.299, 1.667, 21.97], [8.403, 7.286, 15.994], [1.396, 9.552, 17.04], [8.661, 10.418, 21.691], [2.301, 8.668, 21.971], [7.591, 1.76, 19.798], [8.992, 8.665, 23.498], [0.934, 8.669, 23.443], [7.549, 5.168, 21.971], [7.932, 8.682, 19.884], [7.983, 4.167, 16.051], [3.178, 3.385, 19.439], [5.331, 6.737, 17.697], [1.799, 1.381, 15.497], [2.75, 10.536, 16.329], [4.876, 2.129, 19.43], [3.763, 3.553, 11.659], [6.088, 10.278, 18.416], [7.521, 2.754, 14.024], [4.856, 8.886, 16.466], [5.92, 1.835, 13.715], [7.48, 5.905, 14.874], [2.24, 7.534, 11.956], [7.525, 8.067, 17.617], [6.07, 6.295, 13.879], [2.646, 4.298, 15.575], [5.399, 0.709, 12.472], [8.437, 5.651, 17.273], [2.248, 8.78, 19.836], [0.814, 7.134, 13.516], [5.828, 8.533, 17.99], [5.217, 9.542, 14.821], [1.689, 0.672, 13.257]]}, "run_times": ["melt and quench of 2 cells with the learned potential PET-MAD, 64 runs (165 atoms): 2,062 to 5,563 s each on 4 vCPUs (AMD EPYC, Intel Xeon).", "r²SCAN relaxation, 128 runs (165 atoms): 349 to 7,947 s each on 16 vCPUs (AMD EPYC, Intel Xeon).", "HSE06 single point, 4 runs (165 atoms): 695 to 924 s each on 16 vCPUs (AMD EPYC)."]}